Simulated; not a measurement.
{"formula": "AgSCl", "space_group": "Cm", "property": "refractive index and optical absorption", "method": {"name": "r²SCAN+rVV10 by independent particles, moved to HSE06's gap, without excitons, local fields, phonons or spin–orbit coupling", "program": "dft", "known_error": "In our tests on 54 crystals with direct gaps over 1.2 eV, it missed the refractive index measured below the gap by 3% on average, while Abbe numbers were about a quarter too high, and absorption near the edge was often only half the measured."}, "notes": ["Local fields, which are strong in a molecule or a molecular ion, would lower the index most along its bonds, and can halve the birefringence.", "The onsets share the error of HSE06's gap. In our tests on 80 compounds of Cu or Ag, HSE06 missed the measured gap by 0.35 eV on average, and was usually too narrow.", "Coordinates of k are in the reciprocal axes of the conventional cell.", "The remaining notes are on the crystal's structure and ground state.", "r²SCAN+rVV10 puts Cu's and Ag's filled d levels too high, so such a compound's gap is typically 1 to 2 eV too narrow, and can close."], "structure": {"cell": {"a": 6.437, "b": 12.346, "c": 3.578, "beta": 106.98}, "sites": [["Ag", "4b", 0, 0.1351, 0], ["S", "4b", 0.262, 0.0795, 0.6391], ["Cl", "4b", 0.2193, 0.3383, 0.3537]], "relaxed_in": "r²SCAN+rVV10", "starting_structure": "a calculated one from the Alexandria database"}, "values": {"refractive_index_at_long_wavelengths": 3.11, "electronic_permittivity": 9.67, "refractive_index_at_589_nm": 2.74, "refractive_index_at_589_nm_by_polarisation": {"along b": 3.24, "at 4° from c": 1.98, "nearly perpendicular to the bc plane": 3.64}, "birefringence_at_long_wavelengths": 0.83, "birefringence_at_589_nm": 1.659, "abbe_number": null, "onset_of_direct_absorption_at_1_per_μm_eV": 1.18, "onset_above_band_gap_eV": 0.63, "onset_of_direct_absorption_at_10_per_μm_eV": 1.28, "direct_absorption_at_589_nm_per_μm": 55, "efficiency_of_an_ideal_solar_cell_0.5_μm_thick_by_direct_absorption_percent": 10.4}, "ground_state": {"method": "r²SCAN+rVV10", "program": "dft", "energy_above_hull_meV_per_atom": 63, "magnetic_order": "none"}, "notes_on_the_results": {"notes": ["Every transition is moved up by 0.31 eV, which makes the least direct gap 1.18 eV, as in HSE06. The band gap in HSE06 is 0.55 eV, and without phonons nothing is absorbed between the two.", "The transition across r²SCAN+rVV10's least direct gap, at a point near k = (0.64, 0.06, −0.26), is weak: its Kane energy 2|p|²/m is 0.77 eV, as a mean over polarisations. The first transition at that point whose mean Kane energy is 1 eV or more lies 0.99 eV higher.", "The polarisations' onsets lie close together: their spread, from where one reaches 1 per μm to where all do, is 0.02 eV.", "Up to 8 eV, the mean ε₂, smoothed by 0.1 eV, has peaks of 17 at 1.7 eV, 4.7 at 2.9 eV and 5.6 at 7.2 eV.", "Light of 589 nm lies above the direct gap, so the index there is the real part of a complex one, which we haven't tested and which can change fast with the wavelength. The mean index doesn't rise from 656 nm to 486, where it is 2.22 and 1.81, so it has no Abbe number.", "Sunlight (AM1.5G) offers 64.8 mA/cm² above the band gap of 0.55 eV, of which a film 500 nm thick on a mirror, with no reflection at its front, absorbs 40.9 by direct transitions. With only the radiative loss of a perfect absorber with that gap, a film's efficiency would be 10.4%. With so indirect a gap a real film also absorbs with a phonon's help, as silicon does, and could be far more efficient."]}, "run_times": {"this_property": ["HSE06 single point with band energies (6 atoms, 120 k-points, bands at 8 k-points): 24 s on 16 vCPUs (Intel Xeon).", "HSE06 single point (6 atoms, 120 k-points): 18 s on 16 vCPUs (Intel Xeon).", "r²SCAN+rVV10 single point with independent-particle optics (6 atoms, 240 k-points, 120-point k-mesh for the optics, 58 bands, k·p interpolation between the k-points): 73 s on 4 vCPUs (Intel Xeon).", "r²SCAN+rVV10 single point with independent-particle optics (6 atoms, 240 k-points, 1 k-point for the optics, 10 empty bands): 63 s on 4 vCPUs (Intel Xeon).", "Together these used 20 vCPU-minutes."]}}